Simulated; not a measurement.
{"formula": "ScHf2TiP4", "space_group": "P2/m", "property": "relaxed structure and formation energy", "method": {"name": "r²SCAN", "program": "dft", "known_error": "On compounds other than oxides and halides in our tests, it missed measured formation enthalpies by 0.06 eV per atom and volumes by 1.6% on average. Its competing phases and elements may have used any of our builds. Put on one zero, their energies agreed within 0.13 meV per atom in nine of ten, but about one magnetic run in fifty ended in another state."}, "notes": ["A learned potential took the relaxation's first steps, and DFT finished it. No distortion of lower symmetry was looked for, except any that an order of spins or orbitals brings, so the crystal may be unstable against one.", "The values with spin–orbit coupling rest on a further run, with no atom moved and the spins started along c. All the others leave it out.", "The hull is built from a list of measured and predicted phases of these elements, in the same method. Most of those were relaxed by a learned potential and then loosely by DFT, which in a few left the potential's cell as it was.", "In our tests the cohesive energies of 22 transition metals missed by 0.4 eV per atom on average, and a compound carries its elements' errors in proportion.", "The states at the Fermi level are averaged over about 0.1 eV.", "A label such as Hf1 counts that element's sites, in the structure's order.", "Our list of phases has no other structure of this formula, so none was compared."], "caution": "Some of these results are doubtful; see the notes after them.", "structure": {"cell": {"a": 6.35, "b": 3.674, "c": 6.363, "beta": 109.39}, "sites": [["Sc", "1a", 0, 0, 0], ["Hf", "1e", 0.5, 0.5, 0], ["Hf", "1g", 0.5, 0, 0.5], ["Ti", "1f", 0, 0.5, 0.5], ["P", "2m", 0.2441, 0, 0.7435], ["P", "2n", 0.2476, 0.5, 0.2539]], "relaxed_in": "r²SCAN", "before_relaxation": {"source": "a calculated one from the Alexandria database", "space_group": "P2/m", "cell": {"a": 6.351, "b": 3.671, "c": 6.367, "beta": 109.54}, "sites": [["Sc", "1a", 0, 0, 0], ["Hf", "1e", 0.5, 0.5, 0], ["Hf", "1g", 0.5, 0, 0.5], ["Ti", "1f", 0, 0.5, 0.5], ["P", "2m", 0.2424, 0, 0.7424], ["P", "2n", 0.2463, 0.5, 0.2537]]}}, "values": {"formation_energy_eV_per_atom": -1.418, "energy_above_hull_meV_per_atom": 61, "cohesive_energy_eV_per_atom": 5.79, "band_gap_eV": 0.0, "states_at_fermi_level_per_eV_per_atom": 0.36, "unenhanced_sommerfeld_coefficient_mJ_per_K2_per_mol_of_atoms": 0.85, "density_g_per_cm3": 6.8, "volume_Å3_per_atom": 17.5, "magnetic_order": "antiferromagnetic", "kind_of_order_is_decided_in_this_method": true, "net_moment_μB_per_formula_unit": 0.0, "formation_energy_with_spin_orbit_eV_per_atom": -1.416, "band_gap_with_spin_orbit_eV": 0.0, "states_at_fermi_level_with_spin_orbit_per_eV_per_atom": 0.36, "dimensions_of_bonding": 3, "is_polar": false, "nearest_neighbours_Å": {"Ti–P": 2.56, "Hf–P": 2.59, "Sc–P": 2.6}, "neighbours": {"Sc": "6 P at 2.60 Å, 6 Hf at 3.67 Å, 4 Ti at 3.67 Å and 2 Sc at 3.67 Å [ScP₆ octahedron]", "Hf1": "6 P at 2.63 Å, 4 Sc at 3.67 Å, 2 Ti at 3.67 Å and 6 Hf at 3.67 Å [HfP₆ octahedron]", "Hf2": "6 P at 2.59 Å, 4 Ti at 3.67 Å, 2 Sc at 3.67 Å and 6 Hf at 3.67 Å [HfP₆ octahedron]", "Ti": "6 P (2 at 2.56 and 4 at 2.57 Å) [TiP₆ octahedron]", "P1": "2 Ti at 2.57 Å, 3 Hf (1 at 2.59 and 2 at 2.63 Å) and 1 Sc at 2.60 Å", "P2": "1 Ti at 2.56 Å, 3 Hf (2 at 2.59 and 1 at 2.63 Å) and 2 Sc at 2.60 Å"}, "shortest_distances_of_other_pairs_Å": {"Ti–Ti": 3.67}, "lowest_mixture_of_other_formulas": [{"formula": "HfP", "space_group": "P6_3/mmc", "share_of_atoms": 0.375, "formation_energy_eV_per_atom": -1.437, "structure_is_from": "the Materials Project"}, {"formula": "Sc2HfP3", "space_group": "C2/m", "share_of_atoms": 0.375, "formation_energy_eV_per_atom": -1.633, "structure_is_from": "Alexandria"}, {"formula": "TiP", "space_group": "P6_3/mmc", "share_of_atoms": 0.25, "formation_energy_eV_per_atom": -1.314, "structure_is_from": "the Materials Project"}], "energy_above_that_mixture_meV_per_atom": 61}, "notes_on_the_results": {"notes": ["Through its 6 P, Sc shares edges with 2 Sc, 6 Hf and 4 Ti, and corners with 6 Hf. Through its 6 P, Hf1 shares edges with 4 Sc, 6 Hf and 2 Ti, and corners with 6 Ti. Through its 6 P, Hf2 shares edges with 2 Sc, 6 Hf and 4 Ti, and corners with 6 Sc. Through its 6 P, Ti shares edges with 4 Sc, 6 Hf and 2 Ti, and corners with 6 Hf.", "The formation energy is relative to hcp Sc (ferromagnetic in r²SCAN, unlike the real metal; the moments lower that metal by about 40 meV per Sc atom), hcp Hf, ω-Ti (lower in r²SCAN than its usual form) and black P (measured enthalpies usually start from red P or else from white P, which lies higher).", "Only some starts reach its moments, and DFT often gives such a metal moments that the real one lacks, so this one's may not be real."]}, "run_times": {"relaxation_and_ground_state": ["The learned potential PET-MAD, first guess at the structure, which DFT may not use (8 atoms): 14 s on 4 vCPUs (AMD EPYC).", "r²SCAN single point, 12 runs (8 atoms): from 11 s (240 k-points, light settings) to 24 s (240 k-points, spin-polarised, light settings) on 4 vCPUs (AMD EPYC), summing to 2.9 min.", "r²SCAN single point, 7 runs: from 9 s (8 atoms, 616 k-points) to 33 s (16 atoms, 300 k-points, spin-polarised) on 16 vCPUs (AMD EPYC), summing to 2.2 min.", "r²SCAN relaxation, 7 runs (4 steps): from 18 s (8 atoms, 250 k-points, spin-polarised) to 63 s (16 atoms, 300 k-points, spin-polarised) on 16 vCPUs (AMD EPYC), summing to 3.2 min.", "r²SCAN single point, 3 runs (16 atoms, 120 k-points, spin-polarised, light settings): 37 to 57 s each on 16 vCPUs (AMD EPYC), summing to 2.5 min.", "r²SCAN single point with band energies (16 atoms, 300 k-points, bands at 256 k-points, spin-polarised): 90 s on 16 vCPUs (AMD EPYC).", "r²SCAN single point with density of states (16 atoms, 72 k-points, 576-point k-mesh for the density of states, spin-polarised): 28 s on 16 vCPUs (AMD EPYC).", "r²SCAN+SOC single point with density of states (16 atoms, 72 k-points, 576-point k-mesh for the density of states): 2.3 min on 16 vCPUs (AMD EPYC).", "Together these used 3.4 vCPU-hours."]}}